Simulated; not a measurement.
{"formula": "EuCo2(AsO4)2", "space_group": "R-3", "property": "relaxed structure and formation energy", "method": {"name": "r²SCAN+U (U = 2.3 eV on Co)", "program": "dft", "known_error": "On oxides and halides with a U in our tests, it missed measured formation enthalpies by 0.03 eV per atom and volumes by 1% on average. Its competing phases and elements may have used any of our builds. Put on one zero, their energies agreed within 0.13 meV per atom in nine of ten, but about one magnetic run in fifty ended in another state."}, "notes": ["The hull is built from a list of measured and predicted phases of these elements, in the same method. Most of those were relaxed by a learned potential and then loosely by DFT, which in a few left the potential's cell as it was.", "The energies of the metals with a U, and of O₂, F₂ and Cl₂, each have a shift that is fitted to measured formation enthalpies.", "A label such as O1 counts that element's sites, in the structure's order.", "r²SCAN can make the volume of a compound of divalent Eu 5% too small.", "Going by its formulas, the lowest mixture of competing phases holds more trivalent Eu than the crystal does. r²SCAN binds that ion too weakly, and so puts the crystal too low against that mixture, by up to about 50 meV per atom.", "r²SCAN+U can choose the wrong magnetic order, or give one to a crystal that really has none."], "caution": "Some of these results are doubtful; see the notes after them.", "values": {"formation_energy_eV_per_atom": -1.792, "energy_above_hull_meV_per_atom": 62, "band_gap_eV": 0.0, "states_at_fermi_level_per_eV_per_atom": 0.12, "unenhanced_sommerfeld_coefficient_mJ_per_K2_per_mol_of_atoms": 0.28, "density_g_per_cm3": 5.75, "volume_Å3_per_atom": 12.16, "magnetic_order": "ferrimagnetic", "kind_of_order_is_decided_in_this_method": false, "net_moment_μB_per_formula_unit": 0.99, "dimensions_of_bonding": 3, "is_polar": false, "nearest_neighbours_Å": {"As–O": 1.66, "Co–O": 2.07, "Eu–O": 2.89}, "neighbours": {"Eu": "12 O (6 at 2.89 and 6 at 2.92 Å) [EuO₁₂ cuboctahedron]", "Co": "6 O (3 at 2.07 and 3 at 2.11 Å) [CoO₆ octahedron, angles 83 to 95°]", "As": "4 O (1 at 1.66 and 3 at 1.71 Å) [AsO₄ tetrahedron]", "O1": "1 As at 1.66 Å and 3 Eu at 2.89 Å", "O2": "1 As at 1.71 Å, 2 Co at 2.07 and 2.11 Å and 1 Eu at 2.92 Å"}, "shortest_distances_of_other_pairs_Å": {"Co–Co": 2.9, "Eu–Co": 3.78}, "lowest_mixture_of_other_formulas": [{"formula": "EuAsO4", "space_group": "I4_1/a", "share_of_atoms": 0.462, "formation_energy_eV_per_atom": -2.401, "structure_is_by_analogy": true}, {"formula": "Co7O2(AsO6)(AsO4)", "space_group": "Imma", "share_of_atoms": 0.404, "formation_energy_eV_per_atom": -1.394, "structure_is_from": "the Materials Project"}, {"formula": "CoAs2O4", "space_group": "P4_2/mbc", "share_of_atoms": 0.135, "formation_energy_eV_per_atom": -1.362, "structure_is_from": "the Materials Project"}], "energy_above_that_mixture_meV_per_atom": 62}, "structure": {"cell": {"a": 4.996, "c": 21.935}, "sites": [["Eu", "3a", 0, 0, 0], ["Co", "6c", 0, 0, 0.1725], ["As", "6c", 0, 0, 0.4195], ["O", "6c", 0, 0, 0.344], ["O", "18f", 0.0012, 0.3524, 0.7775]], "relaxed_in": "r²SCAN+U (U = 2.3 eV on Co)", "before_relaxation": {"source": "a calculated one from the Open Quantum Materials Database", "space_group": "R-3", "cell": {"a": 4.964, "c": 21.14}, "sites": [["Eu", "3a", 0, 0, 0], ["Co", "6c", 0, 0, 0.1736], ["As", "6c", 0, 0, 0.4155], ["O", "6c", 0, 0, 0.3361], ["O", "18f", 0.0103, 0.3573, 0.7749]]}}, "notes_on_the_results": {"notes": ["DFT reaches this structure both by itself and after a learned potential has taken the relaxation's first steps. No distortion of lower symmetry was looked for, except any that an order of spins or orbitals brings, so the crystal may be unstable against one.", "The states at the Fermi level are averaged over about 0.1 eV. Its bands overlap so little that this average may be what gives it most of them, so they and the Sommerfeld coefficient are only rough.", "Through its 12 O, Eu shares faces with 2 Co, edges with 6 Eu and 6 As, and corners with 6 Co. Through its 6 O, Co shares a face with 1 Eu, edges with 3 Co, and corners with 3 Eu and 6 As. Through its 4 O, As shares edges with 3 Eu, and corners with 6 Co.", "The formation energy is relative to distorted bcc Eu (antiferromagnetic in r²SCAN), Co's fitted energy, black As (not its usual form) and O₂'s fitted energy.", "Another structure of this formula, one built by analogy in space group P-1, lies 25 meV per atom below the crystal. That structure has a formation energy of −1.818 eV per atom and 12.7 Å³ per atom, and is listed with 26 atoms in its primitive cell. On its own mesh of k-points, that structure's gap is zero in r²SCAN+U (a full calculation may find another magnetic order, and a gap that differs by about 1 eV).", "The EuAsO₄ in the mixture lies 9 meV per atom below a measured form, which is in space group I4_1/amd (COD 8103016).", "The relaxed crystal is itself among the listed phases, one built by analogy with a form of BaCo₂As₂O₈.", "The magnetic order is undecided, since the lowest states are too close to rank with confidence.", "The Co ions lie on a symmetry axis and, by a rough count from the net moment, may have their d level partly filled. Uniform strains that split it led to no clearly lower state, but no run started from a Jahn–Teller distortion that alternates from ion to ion. So r²SCAN+U could have missed a gap that needs such a distortion, or an order of the orbitals or charges.", "Occupations of the d shells' natural orbitals, out of 1 for each spin, with U = 2.3 eV on Co: Co, majority 1.00 × 3, 0.99 × 2 and minority 0.99 × 2, 0.11 × 2, 0.06.", "The electrons with a U may settle in several states, and this is the lowest that a search found in this cell.", "It has no gap, as the valence and conduction bands overlap, by at least 0.09 eV. r²SCAN puts europium's filled 4f states too high, which often closes a gap, and then makes its magnetic order unreliable. In that functional the crystal's electrons nearly fill whole bands, so the real one may well be a semiconductor."]}, "run_times": {"relaxation_and_ground_state": ["The learned potential PET-OMat, first guess at the structure, which DFT may not use (13 atoms): 10 s on 4 vCPUs (Intel Xeon).", "r²SCAN+U single point, 2 runs (13 atoms, spin-polarised): 44 s (64 k-points) and 2.3 min (81 k-points) on 4 vCPUs (Intel Xeon).", "r²SCAN+U search for the lowest filling of the orbitals, 5 runs (13 atoms, spin-polarised, light settings): from 19 s (25 k-points) to 5.6 min (18 k-points) on 4 vCPUs (Intel Xeon), summing to 11 min.", "r²SCAN+U single point, 15 runs (13 atoms, spin-polarised): from 9 s (32 k-points, light settings) to 4.3 min (81 k-points) on 4 vCPUs (Intel Xeon), summing to 16 min.", "r²SCAN+U single point, 15 runs (spin-polarised): from 6 s (13 atoms, 81 k-points, light settings) to 71 s (26 atoms, 392 k-points) on 16 vCPUs, summing to 5.1 min.", "r²SCAN+U relaxation, 7 runs (13 atoms, spin-polarised): from 12 s to 4.3 min (both of those: 256 k-points, 6 steps) on 16 vCPUs, summing to 12 min.", "r²SCAN+U single point with band energies, 3 runs (13 atoms, 784 k-points, spin-polarised): from 16 s (bands at 22 k-points) to 41 s (bands at 246 k-points) on 16 vCPUs, summing to 85 s.", "Together these used 7.0 vCPU-hours."]}}